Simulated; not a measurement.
{"material": "amorphous As₂₈S₇₂", "family": "chalcogenide glasses", "design": {"Ge": 0, "As": 28, "Sb": 0, "Si": 0, "Ga": 0, "chalcogens": {"S": 100}}, "nominal_atomic_percent": {"As": 28, "S": 72.0}, "method": "A learned potential (a NEP fitted to r²SCAN-D3) cooled 16 melts of about 400 atoms from 1400 K at 0.5 K/ps in LAMMPS. The melts were cooled under 0.1 GPa, which was then released. The densities and neighbours are the potential's, at 300 K, over the 16 that stayed amorphous. The mean coordination counts an atom's neighbours, which lie within 1.18 times the sum of the covalent radii. The neighbours are counted in the same way. The rest are means over small cells, which the potential quenched faster. r²SCAN-D3 in the DFT code relaxed the atoms without spin, in a cell whose volume the potential had set, and HSE06 was run on the result. A gap lies between a cell's highest filled and lowest empty levels at Γ. The gap without tail states leaves about four orbitals per hundred atoms out of each band. The formation energy is from the elements' crystals, with no correction. The quench is many orders of magnitude faster than any real melt's, and the glass has no hydrogen or pores, so a deposited film may be denser or lighter. This composition may crystallise or unmix when it is really melted. In tests r²SCAN-D3 lowered the potential's resting cells by 20 to 75 meV/atom, so the potential's structures are approximate.", "check_against_measurements": {"summary": "This method's density was compared with 44 bulk chalcogenide glasses. It was 5% low on average and 12% low at worst, and a change between any two was off by 4.4% (root mean square). Between like glasses of one series it did no better than keeping the volume of an atom constant. The error follows the composition, for a reason that is unchecked. Ge–As–Se glasses with at most 25% Ge and at least 60% Se were 6 to 10% too light and GeS₂ 12%, while selenides with 33 to 40% Ge were within 2%, glasses with Ga within about 3%, and tellurides 0 to 5% too light. The number density is the same quantity over the known mean mass, so it has the same errors. No deposited film was compared, and nor was any gap, formation energy or coordination number.", "properties": {"density": {"bar": "met", "least_change_taken_as_resolved": "13%"}, "number density": {"bar": "met", "least_change_taken_as_resolved": "13%"}}}, "density_g_per_cm3": {"mean": 2.684, "standard_error": 0.004}, "atoms_per_nm3": {"mean": 36.686, "standard_error": 0.058}, "mean_coordination": {"mean": 2.277, "standard_error": 0.001}, "formation_energy_ev_per_atom": {"mean": -0.02, "standard_error": 0.005}, "r2scan_gap_ev": {"mean": 1.44, "standard_error": 0.191}, "r2scan_gap_without_tail_states_ev": {"mean": 2.169, "standard_error": 0.038}, "hse06_gap_ev": {"mean": 2.051, "standard_error": 0.25}, "hse06_gap_without_tail_states_ev": {"mean": 2.829, "standard_error": 0.042}, "each_glass_density_g_per_cm3": [2.693, 2.701, 2.681, 2.709, 2.666, 2.709, 2.658, 2.677, 2.687, 2.661, 2.674, 2.709, 2.675, 2.692, 2.686, 2.668], "neighbours": {"As": {"As": {"number": 0.003, "distance_angstrom": 2.55}, "S": {"number": 3.006, "distance_angstrom": 2.294}}, "S": {"As": {"number": 1.169, "distance_angstrom": 2.294}, "S": {"number": 0.824, "distance_angstrom": 2.057}}}, "small_cells": {"asked": 6, "relaxed": 6, "with_hse06": 6, "whose_relaxation_ended_early": 0, "with_crystalline_order": 0}, "run_times": ["a learned potential's quench at 0.5 K/ps in LAMMPS, 4 melts to a run, 4 runs (400 atoms): 6,921 to 7,105 s each on 4 vCPUs (AMD EPYC).", "a learned potential's quench of 6 small cells in LAMMPS (79 atoms): 285 s on 4 vCPUs (AMD EPYC).", "r²SCAN-D3 relaxation, 6 runs (78 to 79 atoms): 87 to 812 s each on 16 vCPUs (AMD EPYC, Intel Xeon).", "r²SCAN-D3 single point, 6 runs (78 to 79 atoms): 7 to 19 s each on 16 vCPUs (AMD EPYC, Intel Xeon).", "HSE06 single point, 6 runs (78 to 79 atoms): 14 to 43 s each on 16 vCPUs (AMD EPYC, Intel Xeon)."]}